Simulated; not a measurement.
{"reaction": "[Zn(H₂O)₆]²⁺ + SO₄²⁻ ⇌ [Zn(SO₄)(H₂O)₅] + H₂O", "what": "Binding of SO₄²⁻, to give Zn(II) with 1 × sulfate, at a net charge of 0", "ligand": {"name": "sulfate", "as_a_neutral_molecule": "H₂SO₄", "SMILES_without_its_movable_protons,_and_with_its_donors_numbered": "[O-:1]S([O-:2])(=[O:3])=[O:4]"}, "about": "An equilibrium in water at 25 °C and infinite dilution, of the sort that decides what wet etches, cleans and polishes dissolve and keep in solution. A complex here has one central atom, and is given in its lowest form found, with whatever number of bound waters that has. Ions and ligands are crossed to fill series, so many of these species would really precipitate, polymerise or react further, or form too slowly to be seen, and none of that is considered.", "series": ["Binding of SO₄²⁻, to give M(II) with 1 × sulfate, at a net charge of 0", "Binding of L, with a charge of −2, to give Zn(II) with 1 × L, at a net charge of 0", "Binding of SO₄²⁻, to give Zn(II) with n × sulfate, at a net charge of +2 − 2n"], "method": {"solvent": "There are two models of the water, both inside a continuum. The fuller one gives each solute 12 explicit outer waters, beyond any that are bound to its centre. The other has no outer waters. The continuum has no hydrogen bonds, and hydrates small or highly charged ions too weakly, so without outer waters a reaction that neutralises charge is often too favourable by many powers of ten.", "structures": "The learned potential OrbMol-v2, with a cheap continuum and corrections from DFT, searched the number of bound waters, the donors, the protons' places, the shape and the conformation. The lowest forms were then relaxed in B3LYP-D4 by PySCF, in C-PCM water with SMD's radii, with def2-SVP on H to F, def2-TZVP on heavier atoms (less the main groups' f functions), and diffuse functions on N, chalcogens and halogens. They were ranked by their free energy in ωB97M-V, the main method, less 8 kJ/mol for each bound water, which is our estimate of its gain from outer waters. The lowest was given outer waters, as were any close second and any likely form with one or two more bound waters, which may last only among outer ones. The lowest of those was then taken, by that method and the potential's vibrations, or by DFT's own where those were in doubt. It's used in every method. The model with no outer waters uses the form from which that cluster was begun, which needn't be its own lowest. Except under its clusters, a species is described below as it is with no outer waters.", "outer_waters": "The learned potential searched about 250 arrangements of the outer waters on that form, and B3LYP-D4 relaxed the whole of the likeliest cluster in which the solute keeps its protons and ligands. Its vibrations are from one-sided differences of DFT's forces, less the potential's estimate of their anharmonic error. A solute X has the chemical potential of X(H₂O)₁₂, less that of (H₂O)₁₂ at a twelfth of the liquid's concentration. One minimum so stands for the liquid's many arrangements. Bound waters may come off as it relaxes, which leaves more than 12 outer ones, and those further ones are subtracted at water's own chemical potential. The solute's conformation isn't searched again among the waters, so it may keep an inner hydrogen bond that they would really open. A free ligand, or an ion with only water's ligands, usually has the mean of two or three independent searches. Any CCSD(T) value with outer waters is ωB97M-V's, plus what CCSD(T) changes in the reaction without them, in which each proton is for this counted as H₃O⁺ less H₂O. There is none if a species has another form among the waters.", "free_energies": "All methods share the terms for nuclear motion: a rigid rotor with B3LYP-D4's unscaled harmonic vibrations, from differences of its forces, with Grimme's free-rotor entropy for modes under about 100 cm⁻¹. Small imaginary wavenumbers, which waters' nearly free turns often give, count as real. The terms include the spin's multiplicity and the symmetry number, which for a complex and its clusters is that of its donors on the nearest ideal polyhedron, halved if it's chiral and its ligand isn't. A linear complex has the whole molecule's, if that is larger. Other forms, conformers and orbital degeneracy aren't counted. Solutes are at 1 mol/L, and water is the pure liquid.", "energies": "Final energies are single points by PySCF, in the def2-TZVPD basis with density fitting, in SMD's continuum of water at 25 °C, with SMD18's radii for Br and I and at least 2 Å for each metal. Elements past Kr have def2's scalar-relativistic core potentials, and there is no other relativity, no spin–orbit coupling and no counterpoise correction. The second continuum is C-PCM, with 1.2 times the van der Waals radii (1.32 Å for H, and at least 2.4 Å for metals) and no surface tensions. The values in a vacuum are on the same structures. There most ions with two or more negative charges don't bind their last electrons, which only the basis holds in. CCSD(T) is a composite estimate of its basis limit in a vacuum, with ωB97M-V's solvation energy added: Hartree–Fock in quadruple zeta, MP2's correlation extrapolated from triple and quadruple zeta (both by PySCF), and Psi4's DLPNO-CCSD(T) less its local MP2 in triple zeta, with its normal cut-offs, but for a tight one on pairs and looser ones on triples. The bases are jun-cc-pV(n+d)Z for H, B to F and Al to Cl, cc-pwCVnZ for the d block, and aug-cc-pwCVnZ less its highest diffuse shell for the heavier p block, with core potentials from Cu on. The d block's outer cores and the heavier p block's d shells are correlated, and other cores are frozen. On 14 small reactions of ours, the local approximation was 0.014 eV (0.6% of their mean size) from canonical CCSD(T) on average, and at most 0.04 eV (3%), and bound every complex a little too weakly.", "water": "With outer waters, a water molecule's chemical potential is the step from (H₂O)₁₂ to (H₂O)₁₃, by the means of about 16 searches of each. Without them, it's that of one molecule in the continuum, at 55.34 mol/L.", "properties": "Charges, spins and Wiberg's bond orders are of ωB97M-V's orbitals in SMD, in intrinsic atomic orbitals that are built on the free atoms' Hartree–Fock orbitals. The frontier levels are that calculation's too, where the lowest empty one is often a diffuse state, and the dipole is about the centre of mass.", "tests": "Of 464 species that were searched again with twice the starts, 13 came out over 14 kJ/mol lower with outer waters, which is 2.5 powers of ten in a constant, and 13 as much higher. The largest fall was 25 kJ/mol. Of 925 searches of outer waters on ions that had several, 1 ended over 25 kJ/mol above their middle one, or the lower of two. Such a stray is left out, but wouldn't be noticed in a complex with a ligand, which nearly always has only one. In 189 reactions with no outer waters, ωB97M-V/def2-QZVPPD was 2.9 kJ/mol from the main method on average (4.2% of their free energies' mean size). In 189 reactions with no outer waters, ωB97M-V by Psi4 was 0.9 kJ/mol from the main method on average (1.3% of their free energies' mean size).", "runs": "The runs below include those on rival forms, whose warnings needn't apply to the forms that are used."}, "results": [{"model": "with 12 outer waters", "equation": "[Zn(H₂O)₆]²⁺ + SO₄²⁻ ⇌ [Zn(SO₄)(H₂O)₅] + H₂O", "known_error": "Against 553 binding constants that were measured, or follow from measured constants, ωB97M-V's values with 12 outer waters were 2.5 powers of ten off on average (50% of their mean size), with a mean error of +1.8. The other methods' average misses were: PBE0-D3(BJ) 3.3, r²SCAN-D4 2.9, CCSD(T) 2.5 (on 131). Between like-charged cases that differ only in the ion or the ligand, the 2741 changes were off by 67% of their measured mean size, and 92% of the 1754 of a power of ten or more had the right sign. Within one oxidation state, the 2708 changes were off by 67% of their measured mean size, and 92% of the 1736 of a power of ten or more had the right sign. The check of ωB97M-V, whose marks were 2 powers of ten, 50% and 85%, was missed. For the 270 with a ligand that we class, like this one, as binding by one donor, the mean error was +0.3, with a standard deviation of 1.9. For the 77 with this case's charges, the mean error was +2.1, with a standard deviation of 2.1. For the 45 with this ion, the mean error was +2.7, with a standard deviation of 2.1. For the 24 with this ligand, the mean error was +0.9, with a standard deviation of 1.7.", "scatter": "Independent searches of one solute's outer waters scatter by about 6 kJ/mol, which here is a standard deviation of about 1.3 in the value.", "log₁₀ K of binding": {"ωB97M-V": 3.3, "PBE0-D3(BJ)": 5.1, "r²SCAN-D4": 4.4, "CCSD(T)": 4.2}, "agreement": "The 4 methods agree in sign, and span 1.8, or 55% of ωB97M-V's value. They share the structures and the model of the water, whose errors aren't in that spread."}, {"model": "with no outer waters", "equation": "[Zn(H₂O)₆]²⁺ + SO₄²⁻ ⇌ [Zn(SO₄)(H₂O)₅] + H₂O", "known_error": "Against 553 binding constants that were measured, or follow from measured constants, ωB97M-V's values with no outer waters were 9.3 powers of ten off on average (185% of their mean size), with a mean error of +9.3. The other methods' average misses were: PBE0-D3(BJ) 10.0, r²SCAN-D4 10.1, LC-ωPBE-D3(BJ) 10.4, CCSD(T) 9.1 (on 188). Between like-charged cases that differ only in the ion or the ligand, the 2741 changes were off by 121% of their measured mean size, and 93% of the 1754 of a power of ten or more had the right sign. Within one oxidation state, the 2708 changes were off by 120% of their measured mean size, and 93% of the 1736 of a power of ten or more had the right sign. The check of ωB97M-V, whose marks were 2 powers of ten, 50% and 85%, was missed. For the 270 with a ligand that we class, like this one, as binding by one donor, the mean error was +6.9, with a standard deviation of 5.1. For the 77 with this case's charges, the mean error was +10.2, with a standard deviation of 3.4. For the 45 with this ion, the mean error was +8.0, with a standard deviation of 5.3. For the 24 with this ligand, the mean error was +8.6, with a standard deviation of 3.5.", "log₁₀ K of binding": {"ωB97M-V": 9.4, "PBE0-D3(BJ)": 10.2, "r²SCAN-D4": 10.8, "LC-ωPBE-D3(BJ)": 9.5, "CCSD(T)": 10.3}, "agreement": "The 5 methods agree in sign, and span 1.4, or 15% of ωB97M-V's value. They share the structures and the model of the water, whose errors aren't in that spread.", "in_another_continuum": {"ωB97M-V in C-PCM": 15.3}}], "free_energy's_parts_kJ_per_mol": {"ωB97M-V energy in a vacuum": -1595.8, "ωB97M-V SMD solvation": 1516.7, "B3LYP-D4 nuclear motion, with spin and symmetry": 25.4, "total with no outer waters": -53.7, "ωB97M-V change to the model with outer waters": 34.8, "total with 12 outer waters": -18.9}, "species": [{"species": "[Zn(H₂O)₆]²⁺", "spin": "singlet", "coordination_number": 6, "shape": "octahedral", "bonds_to_the_centre": [{"donor": "H₂O", "B3LYP-D4_lengths_Å": [2.12, 2.12, 2.121, 2.125, 2.128, 2.128], "ωB97M-V_bond_orders": [0.11, 0.11, 0.11, 0.11, 0.11, 0.11]}], "ωB97M-V_charges_e": {"Zn": 1.58, "H₂O, on average": 0.07}, "most_positive_proton": {"on": "O", "ωB97M-V_charge_e": 0.436, "B3LYP-D4_bond_length_Å": 0.971}, "ωB97M-V_levels_eV": {"highest filled": -12.048, "lowest empty": 0.319}, "ωB97M-V_dipole_D": 6.14, "ωB97M-V_SMD_solvation_energy_kJ_per_mol": -912.2, "CCSD_T1_diagnostic": 0.0096, "B3LYP-D4_zero_point_energy_kJ_per_mol": 382.4, "B3LYP-D4_symmetric_stretch_of_the_bonds_to_the_centre_cm⁻¹": 347, "symmetry_number": 24, "searched": {"relaxations by the learned potential": 264, "constitutions ranked by DFT": 9, "forms that DFT began to relax": 6}, "other_forms": [{"form": "[Zn(H₂O)₅]²⁺", "spin": "singlet", "shape": "trigonal bipyramidal", "donors": {"H₂O": 5}, "free_energy_above_it_with_no_outer_waters_kJ_per_mol": {"ωB97M-V": 15.4, "PBE0-D3(BJ)": 12.4, "r²SCAN-D4": 18.5, "LC-ωPBE-D3(BJ)": 10.0}}], "its_clusters_with_outer_waters": [{"hydrogen_bonds_given_to_the_outer_waters": 12, "hydrogen_bonds_taken_from_them": 5, "ωB97M-V_charge_on_them_e": 0.56, "B3LYP-D4_bonds_to_the_centre_Å": {"H₂O": [2.102, 2.126, 2.15, 2.161, 2.169, 2.171]}, "ωB97M-V_chemical_potential_less_that_with_no_outer_waters_kJ_per_mol": -14.2}, {"hydrogen_bonds_given_to_the_outer_waters": 12, "hydrogen_bonds_taken_from_them": 5, "ωB97M-V_charge_on_them_e": 0.54, "B3LYP-D4_bonds_to_the_centre_Å": {"H₂O": [2.125, 2.137, 2.139, 2.141, 2.162, 2.184]}, "ωB97M-V_chemical_potential_less_that_with_no_outer_waters_kJ_per_mol": -15.3}, {"hydrogen_bonds_given_to_the_outer_waters": 11, "hydrogen_bonds_taken_from_them": 4, "ωB97M-V_charge_on_them_e": 0.56, "B3LYP-D4_bonds_to_the_centre_Å": {"H₂O": [2.119, 2.123, 2.126, 2.138, 2.162, 2.198]}, "ωB97M-V_chemical_potential_less_that_with_no_outer_waters_kJ_per_mol": -17.9}]}, {"species": "SO₄²⁻", "spin": "singlet", "ωB97M-V_most_negative_donor's_charge_e": -1.14, "ωB97M-V_levels_eV": {"highest filled": -9.054, "lowest empty": 1.174}, "ωB97M-V_dipole_D": 0.01, "ωB97M-V_SMD_solvation_energy_kJ_per_mol": -984.4, "CCSD_T1_diagnostic": 0.0166, "B3LYP-D4_zero_point_energy_kJ_per_mol": 39.5, "symmetry_number": 12, "searched": {"relaxations by the learned potential": 176, "constitutions ranked by DFT": 1, "forms that DFT began to relax": 1}, "its_clusters_with_outer_waters": [{"hydrogen_bonds_given_to_the_outer_waters": 0, "hydrogen_bonds_taken_from_them": 10, "ωB97M-V_charge_on_them_e": -0.57, "ωB97M-V_chemical_potential_less_that_with_no_outer_waters_kJ_per_mol": -30.4}, {"hydrogen_bonds_given_to_the_outer_waters": 0, "hydrogen_bonds_taken_from_them": 9, "ωB97M-V_charge_on_them_e": -0.55, "ωB97M-V_chemical_potential_less_that_with_no_outer_waters_kJ_per_mol": -24.2}, {"hydrogen_bonds_given_to_the_outer_waters": 0, "hydrogen_bonds_taken_from_them": 10, "ωB97M-V_charge_on_them_e": -0.57, "ωB97M-V_chemical_potential_less_that_with_no_outer_waters_kJ_per_mol": -30.1}]}, {"species": "[Zn(SO₄)(H₂O)₅]", "spin": "singlet", "coordination_number": 6, "shape": "octahedral", "opposite_each_other": ["H₂O and H₂O", "H₂O and H₂O", "H₂O and sulfuryl O of SO₄"], "bonds_to_the_centre": [{"donor": "sulfuryl O of SO₄", "B3LYP-D4_lengths_Å": [2.07], "ωB97M-V_bond_orders": [0.14]}, {"donor": "H₂O", "B3LYP-D4_lengths_Å": [2.134, 2.142, 2.142, 2.143, 2.147], "ωB97M-V_bond_orders": [0.11, 0.11, 0.11, 0.1, 0.1]}], "ωB97M-V_charges_e": {"Zn": 1.57, "SO₄": -1.72, "H₂O, on average": 0.03}, "most_positive_proton": {"on": "O", "ωB97M-V_charge_e": 0.434, "B3LYP-D4_bond_length_Å": 0.971}, "ωB97M-V_levels_eV": {"highest filled": -9.878, "lowest empty": 0.435}, "ωB97M-V_dipole_D": 28.1, "ωB97M-V_SMD_solvation_energy_kJ_per_mol": -349.0, "CCSD_T1_diagnostic": 0.0127, "B3LYP-D4_zero_point_energy_kJ_per_mol": 368.5, "symmetry_number": 4, "searched": {"relaxations by the learned potential": 660, "constitutions ranked by DFT": 51, "forms that DFT began to relax": 15}, "other_forms": [{"form": "[Zn(SO₄)(H₂O)₄]", "spin": "singlet", "shape": "trigonal bipyramidal", "donors": {"sulfuryl O of SO₄": 1, "H₂O": 4}, "free_energy_above_it_with_no_outer_waters_kJ_per_mol": {"ωB97M-V": 8.9, "PBE0-D3(BJ)": 5.1, "r²SCAN-D4": 10.9, "LC-ωPBE-D3(BJ)": 3.0}}], "B3LYP-D4_harmonic_wavenumbers_cm⁻¹": "69i 44 72 77 91 99 116 126 127 133 141 154 176 185 207 226 239 280 301 306 331 375 386 397 410 419 445 450 543 556 564 568 576 579 598 608 888 921 941 992 1045 1134 1576 1578 1580 1593 1595 3216 3235 3750 3750 3752 3801 3802 3825 3827 3828", "B3LYP-D4_atoms_Å": "Zn 0.000 0.000 0.000; O 0.308 -1.676 -1.175; S 0.945 -1.630 -2.548; O 0.984 -2.984 -3.105; O 2.318 -1.071 -2.393; O 0.131 -0.718 -3.399; O -0.437 1.717 1.203; O 0.768 -0.990 1.743; O -0.778 1.098 -1.666; O 1.982 0.678 -0.409; O -1.948 -0.746 0.492; H 0.172 -0.997 2.509; H -2.269 -0.515 1.379; H 2.020 1.595 -0.721; H 0.149 1.820 1.970; H -0.547 0.517 -2.443; H -0.377 2.558 0.720; H 2.277 0.114 -1.177; H 1.604 -0.619 2.071; H -2.012 -1.714 0.439; H -1.746 1.152 -1.651", "its_clusters_with_outer_waters": [{"hydrogen_bonds_given_to_the_outer_waters": 8, "hydrogen_bonds_taken_from_them": 7, "ωB97M-V_charge_on_them_e": 0.15, "B3LYP-D4_bonds_to_the_centre_Å": {"sulfuryl O of SO₄": [2.101], "H₂O": [2.13, 2.144, 2.151, 2.158, 2.161]}, "ωB97M-V_chemical_potential_less_that_with_no_outer_waters_kJ_per_mol": -18.3}], "the_first_cluster's_B3LYP-D4_atoms_Å": "Zn 0.000 0.000 0.000; O 0.713 -1.742 -0.932; S 1.714 -1.801 -2.063; O 1.754 -3.181 -2.571; O 3.029 -1.361 -1.551; O 1.255 -0.863 -3.131; O -0.799 1.849 0.754; O 0.564 -0.590 1.967; O -0.528 0.757 -1.954; O 2.001 0.798 -0.131; O -1.877 -1.001 0.263; H 0.546 0.196 2.557; H -2.593 -0.323 0.292; H 2.129 1.608 -0.696; H -0.385 2.063 1.626; H 0.066 0.242 -2.556; H -0.596 2.587 0.135; H 2.561 0.102 -0.547; H -0.059 -1.248 2.350; H -2.117 -1.603 -0.491; H -1.462 0.530 -2.215; O -3.091 0.165 -2.528; H -3.019 -0.802 -2.390; H -3.426 0.517 -1.679; O 2.414 2.980 -1.661; H 2.578 2.481 -2.500; H 1.485 3.302 -1.710; O -0.688 -4.476 -1.993; H -0.515 -4.520 -1.027; H 0.137 -4.065 -2.334; O -2.607 -2.552 -1.833; H -3.421 -3.047 -1.653; H -1.905 -3.245 -1.968; O 0.580 1.945 3.075; H 0.411 2.327 3.949; H 1.524 2.154 2.839; O -0.281 3.399 -1.469; H -0.900 4.005 -1.902; H -0.447 2.503 -1.853; O 3.806 4.208 0.391; H 3.390 5.072 0.534; H 3.356 3.837 -0.404; O 3.071 2.121 2.090; H 3.338 2.937 1.606; H 2.772 1.525 1.367; O 2.824 1.319 -3.791; H 2.285 0.522 -3.572; H 2.501 1.611 -4.656; O 0.253 -3.993 0.632; H -0.336 -3.670 1.342; H 0.501 -3.175 0.145; O -1.344 -2.512 2.452; H -1.782 -2.007 1.725; H -1.997 -2.603 3.162; O -3.448 1.222 0.129; H -4.157 1.452 0.749; H -2.635 1.660 0.464"}], "run_times": ["a search by a learned potential (OrbMol-v2, with a cheap continuum), with single points by B3LYP-D4 in C-PCM water in PySCF, 3 runs (3 to 22 atoms): 18 to 226 s each on 8 vCPUs (AMD EPYC).", "relaxation of the likeliest forms by B3LYP-D4 in C-PCM water, in PySCF, 4 runs (18 to 21 atoms): 247 to 824 s each on 8 vCPUs (AMD EPYC, Intel Xeon).", "a search by a learned potential (OrbMol-v2, with a cheap continuum), with single points and forces by B3LYP-D4 in C-PCM water in PySCF (19 atoms): 164 s on 8 vCPUs (AMD EPYC).", "relaxation of the likeliest forms by B3LYP-D4 in C-PCM water, in PySCF, 2 runs (3 to 5 atoms): 17 to 28 s each on 4 vCPUs (AMD EPYC).", "vibrations by B3LYP-D4 in C-PCM water, in PySCF, 2 runs (3 to 5 atoms): 5 to 33 s each on 4 vCPUs (AMD EPYC).", "def2-TZVPD single points in PySCF, in four functionals in SMD water, and in ωB97M-V also in C-PCM and a vacuum, 12 runs (3 to 21 atoms): 11 to 778 s each on 4 vCPUs (AMD EPYC, Intel Xeon).", "vibrations by B3LYP-D4 in C-PCM water, in PySCF, 4 runs (16 to 21 atoms): 155 to 752 s each on 16 vCPUs (AMD EPYC).", "a search of outer waters by a learned potential (OrbMol-v2, with a cheap continuum), 7 runs (41 to 57 atoms): 677 to 1,092 s each on 32 vCPUs (AMD EPYC).", "relaxation with outer waters by B3LYP-D4 in C-PCM water, in PySCF, 7 runs (41 to 57 atoms): 546 to 977 s each on 16 vCPUs (AMD EPYC, Intel Xeon).", "vibrations with outer waters by B3LYP-D4 in C-PCM water, in PySCF, 12 runs (41 to 57 atoms): 1,433 to 2,474 s each on 32 vCPUs (AMD EPYC, Intel Xeon).", "def2-TZVPD single points in PySCF, in three functionals in SMD water, 6 runs (41 to 55 atoms): 486 to 1,275 s each on 16 vCPUs (AMD EPYC, Intel Xeon).", "a search by a learned potential (OrbMol-v2, with a cheap continuum), with single points by B3LYP-D4 in C-PCM water in PySCF (18 atoms): 186 s on 16 vCPUs (Intel Xeon).", "a search by a learned potential (OrbMol-v2, with a cheap continuum), with single points and forces by B3LYP-D4 in C-PCM water in PySCF, 2 runs (18 to 21 atoms): 256 to 469 s each on 16 vCPUs (Intel Xeon).", "def2-TZVPD single points in PySCF, in three functionals in SMD water (57 atoms): 824 s on 32 vCPUs (AMD EPYC)."]}